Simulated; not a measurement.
{"formula": "BaGaTaO5", "space_group": "C2/c", "property": "lattice thermal conductivity", "of": {"temperature_K": 300}, "method": {"name": "the phonons' Boltzmann equation by relaxation times, with three-phonon and isotope scattering, and wave-like tunnelling between branches, on forces from r²SCAN", "program": "The DFT code and phono3py 4.13, with our own scripts for the force constants", "known_error": "In our tests near 300 K, some in PBEsol, crystals that were too anharmonic for this method or had imaginary modes came out at 0.3 to 4 times the measured value."}, "notes": ["The crystal is taken as perfectly ordered, and any mixing of its elements on one kind of site, as in a solid solution, would usually lower the conductivity, and greatly if their masses differ widely.", "Wavevectors q are in the reciprocal axes of the conventional cell.", "The values leave out spin–orbit coupling.", "The remaining notes are on the crystal's structure and ground state.", "In a wide-gap oxide of Ti, V, Nb, Ta, Mo or W, the gap in r²SCAN is typically 0 to 15% below the measured edge of absorption, by our tests."], "caution": "Some of these results are doubtful; see the notes after them.", "structure": {"cell": {"a": 7.081, "b": 9.457, "c": 7.555, "beta": 113.88}, "sites": [["Ba", "4e", 0, 0.3316, 0.25], ["Ga", "4e", 0, 0.6895, 0.25], ["Ta", "4a", 0, 0, 0], ["O", "4e", 0, 0.0544, 0.25], ["O", "8f", 0.0888, 0.1967, 0.599], ["O", "8f", 0.2074, 0.4324, 0.9063]], "relaxed_in": "r²SCAN", "starting_structure": "a calculated one from the Alexandria database"}, "values": {"conductivity_W_per_m_K": null}, "ground_state": {"method": "r²SCAN", "program": "dft", "energy_above_hull_meV_per_atom": 19, "magnetic_order": "none"}, "notes_on_the_results": {"notes": ["The conductivity isn't settled, since the fitted force constants give imaginary phonons, among them one of 14i cm⁻¹ at q = (0, 1/3, 0) (in the Brillouin zone of C2/c), moving the atoms mostly along c, with 37% of its kinetic energy on Ta, 33% on Ba, 17% on O and 13% on Ga, so the crystal may be unstable at 0 K in this method, though the error from the fit or the k-points can be as large in a soft mode.", "With the imaginary modes simply left out, phono3py gives 4.1 W/(m K) at 300 K, as a mean over directions, with principal values from 2.8 to 5.7. That is by relaxation times and tunnelling, and without four-phonon scattering. It may be far off, and counts as no value. In our test in DFT, five real crystals with modes of up to 110i cm⁻¹ came out at 0.3 to 1.9 times their measured conductivities.", "A separate calculation of its harmonic spectrum, by frozen waves, found no imaginary mode at its own wavevectors."]}, "run_times": {"this_property": ["Drawing of randomly displaced supercells: 2 s on 4 vCPUs (AMD EPYC).", "r²SCAN single point, 64 runs: from 7 s (80 atoms, 4 k-points) to 19 s (80 atoms, 9 k-points) on 16 vCPUs, summing to 14 min.", "r²SCAN single point, 26 runs: from 12 s (48 atoms, 4 k-points) to 29 s (64 atoms, 4 k-points) on 4 vCPUs (AMD EPYC), summing to 9.3 min.", "r²SCAN DFPT permittivity and Born charges with their ground state (16 atoms, 45 k-points, further k-points of its own for the field's response): 33 s on 16 vCPUs (AMD EPYC).", "phono3py, harmonic phonons, after a fit of force constants to given forces (16 atoms, 490 q-points): 1.8 min on 16 vCPUs (AMD EPYC).", "phono3py, phonon Boltzmann transport by relaxation times with three-phonon scattering, after a fit of force constants to given forces (16 atoms, 490 q-points): 5.4 min on 16 vCPUs (AMD EPYC).", "Together these used 6.3 vCPU-hours."]}}